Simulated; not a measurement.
{"formula": "Ba2InTiO6", "space_group": "Fm-3m", "property": "Bader charges", "method": {"name": "r²SCAN, with Bader's analysis of the density", "program": "our DFT code", "known_error": "In our tests on over 100 crystals, our DFT code's and VASP's mean charges of an element differed by 0.01 e in the median, and by about 0.3 e at most, in perchlorates, where our DFT code's match a calculation with all the electrons."}, "notes": ["A Bader charge is not an oxidation state: in a salt it's usually smaller, and in an alloy it also counts how the atoms share the space.", "Our own script averages the atoms' charges, and gives any maximum of the density on a bond between two like atoms of a non-metal or metalloid to those atoms.", "Electrons between the atoms, as in an electride, count as an atom's unless the density has a maximum there.", "The remaining notes are on the crystal's structure and ground state.", "r²SCAN can give a metal moments that are too large, or that the real one lacks, and can choose the wrong order."], "caution": "The crystal's structure or ground state is in some doubt; see the notes after the results.", "structure": {"cell": {"a": 8.236}, "sites": [["Ba", "8c", 0.25, 0.25, 0.25], ["In", "4a", 0, 0, 0], ["Ti", "4b", 0.5, 0.5, 0.5], ["O", "24e", 0.2617, 0, 0]], "relaxed_in": "r²SCAN", "starting_structure": "a calculated one from the Alexandria database"}, "values": {"mean_charges_e": {"Ba": 1.59, "In": 1.97, "Ti": 2.33, "O": -1.25}, "mean_basin_volumes_Å3": {"Ba": 21.8, "In": 11.0, "Ti": 6.8, "O": 13.1}}, "ground_state": {"method": "r²SCAN", "program": "our DFT code", "energy_above_hull_meV_per_atom": 48, "magnetic_order": "ferromagnetic"}, "notes_on_the_results": {"notes": ["The remaining notes are on the crystal's structure and ground state.", "The crystal's carriers and moments are those of holes in its anions' p bands. A functional without exact exchange spreads such holes too far, and so can a hybrid on the same symmetric structure. A real crystal would probably trap them, on single anions or in bonds between two, and not be a magnetic metal."]}, "run_times": {"this_property": ["Our DFT code, r²SCAN single point with Bader charges (10 atoms, 9×9×9 k-mesh, spin-polarised): 32 s on 4 vCPUs (AMD EPYC)."]}}